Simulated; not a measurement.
{"property": "hyperfine couplings of a paramagnetic defect, as ESR and ENDOR would see them", "host": "4H-SiC", "formula": "SiC", "defect": "F on a site of C next to vanadium (V, which isn't a vacancy) on a site of Si", "symbol": "F_C–V_Si", "charge": 3, "spin_S": "1/2", "lies_on": "the quasi-cubic site of C and the quasi-cubic site of Si", "method": "Every coupling is calculated by DFT, and not measured, in the plane-wave PAW program VASP 6.6.1 (a patched build), with the tensors as in Szász, Hornos, Marsman and Gali (Phys. Rev. B 88, 075202). Each is under its method's name: the screened hybrid HSE06; DD-PBE0, an unscreened hybrid with a share of 1/ε∞ = 0.151 of exact exchange (with ε∞ from r²SCAN in our DFT code); the meta-GGA r²SCAN; or the GGA PBEsol. With less exact exchange a trapped carrier tends to spread further. The cell has 160 sites, on r²SCAN's lattice from our DFT code, with the Γ point alone, a cutoff of 400 eV and the PAW files C, F, Si_GW and V_pv. The starting structure and the spin came from an earlier search over sites, shapes and spins, in r²SCAN and HSE06 in our DFT code. HSE06 relaxed it at that spin, aiming at forces under 0.05 eV/Å. Each method was then made self-consistent at that one structure and spin, from HSE06's orbitals. To show the one k-point's error, which is probably smaller in the hybrids, PBEsol was also run on a 2×2×2 Monkhorst–Pack mesh. The contact term includes VASP's perturbative term for the core's polarisation at C, F and V, which VASP finds with a GGA's potential in every method. It leaves out the frozen core's polarisation at Si. The calculation is scalar-relativistic, with no spin–orbit coupling, and so has no g shift and no orbital term. It has no vibrations either. Nuclear spins, moments and abundances are from EasySpin's table, after Stone (IAEA INDC(NDS)-0658 and 0650). For V the quadrupole moment is from Stone's later table (INDC(NDS)-0833).", "lab_check": "For transition-metal guests' own nuclei, the method missed its check against 28 measured couplings: HSE06's median error in a coupling's size was 39%, with 8 within 30%. DD-PBE0's was 39%, r²SCAN's 51% and PBEsol's 48%. Even the 16 d³ and d⁵ ions of V to Fe, which have little orbital moment, were all too small in size in HSE06, by 30 to 57%. The 5 d⁷ and d⁸ ions of Co, Ni and Cu, whose orbital term is left out, were all too large, by 15 to 216%. For nuclei other than transition-metal guests' own, the method passed its check against 73 measured couplings of 45 centres: HSE06's median error in a coupling's size was 7%, with 65 within 30%. DD-PBE0's was 7%, r²SCAN's 10% and PBEsol's 19%. HSE06's median error in 16 measured quadrupole couplings' sizes was 8%, and 58 of 71 centres had the point group of their source's model. Signs weren't checked, and many of the measured values were read from abstracts or from others' tables. Another 8 measured centres have no finished calculation.", "known_error": "In tests in HSE06 on a few centres, the largest coupling of the atom with the most spin changed by up to 7% in a cell twice as large (5 centres, in SiC, AlN, Si₃N₄ and HfO₂), by up to 3% with a higher cutoff and finer grids (9 centres), and by under 1% when relaxed further (10). In the first two of those tests, weaker couplings changed by up to 11% and 6%. All of those were at the Γ point. For five more centres in smaller cells of InGaZnO₄, In₂O₃ and ZnO, three of them at a mean-value point, the higher cutoff and finer grids changed none by over 4%. In narrower gaps the spin reaches further, and the errors are larger: for Se⁺ in Si, in PBEsol, 512 sites on a mesh changed the nearest Si's coupling by about 20%, and a weaker one by over a factor of two. Each PAW file was tested on a few small radicals or free ions, against all-electron X2C in PySCF in the same functional, with the coupling's operator by our own code. Each isotope below has VASP's error in a for the worst test with s-like spin, and for the worst with pure p or d spin, whose a comes from polarisation alone, where there was such a test. Those errors are percentages of the all-electron HSE06 value, and a positive one lies on the side away from zero. With p or d spin, much of r²SCAN's and PBEsol's difference from HSE06 in a is this error in the core's treatment, so b and the atoms' spins compare the functionals more fairly. The field gradients weren't tested in that way. Quadrupole couplings of B, Zn, Ga, Ge and In may be somewhat off. Searching 61 defects again, with three times the random moves, found a lower state at 7 of their 183 stable charges (4%).", "definitions": "Couplings are for H = S·A·I, with the state's whole spin S, and include the sign of the isotope's magnetic moment. The isotropic part a is the contact term. The axial part b is half of the dipolar principal value of largest size, so an axial tensor has a + 2b along its axis and a − b across it. At g = 2, 28.0 MHz splits a line by 1 mT. Vzz is the electric field gradient's principal value of largest size, and η is |Vxx − Vyy|/|Vzz|. In the methods other than HSE06, b and Vzz are from the principal values whose axes lie nearest to HSE06's. An atom's spin is the net spin, in electrons, of all the space that is nearer to it than to any other atom, so a vacancy's is shared among its neighbours. The parts by angular momentum are those within its PAW sphere, which misses much of a diffuse orbital and can take in some of a neighbour's. Places are in Å from the defect's middle. They and the axes are in the Cartesian frame of the primitive cell below. A small v is a vacancy.", "notes": ["Spin lies in the d shell of V. Except in high-spin d⁵ and octahedral d³, the missing orbital term can change its couplings by up to a factor of three, or even their sign."], "structure_in_HSE06": {"in_words": "One F lies on a 4-fold site of C, with 3 Si at 1.82 to 2.29 Å. One V lies 0.81 Å from a 4-fold site of Si, with 4 C at 1.89 to 2.18 Å and 3 Si at 2.56 to 2.62 Å. Those two atoms are 2.82 Å apart.", "atoms_as_element_x_y_z_spin": ["F -0.06 0.04 1.41 0.00", "V 0.06 -0.04 -1.41 0.98", "Si -1.56 0.92 1.97 0.00", "C -1.55 -1.02 -1.25 -0.04", "C 0.13 1.87 -1.26 -0.01", "C 1.77 -1.00 -1.27 0.02", "C 0.13 -0.05 -3.59 0.02", "Si 0.11 -2.13 2.02 0.00", "Si 1.93 1.00 2.02 0.00", "Si -1.52 -1.00 -3.17 0.00", "Si 0.13 1.85 -3.16 0.01", "Si 1.77 -1.00 -3.15 0.02"]}, "spin_on_all_atoms_by_element": {"HSE06": {"C": -0.01, "F": 0.0, "Si": 0.03, "V": 0.98}, "DD-PBE0": {"C": 0.02, "F": 0.0, "Si": 0.04, "V": 0.93}, "r²SCAN": {"C": 0.02, "F": 0.0, "Si": 0.05, "V": 0.93}, "PBEsol": {"C": 0.07, "F": 0.01, "Si": 0.09, "V": 0.82}, "PBEsol on the mesh": {"C": 0.08, "F": 0.01, "Si": 0.09, "V": 0.83}}, "isotopes": {"⁵¹V": {"I": "7/2", "γ/2π_MHz/T": 11.213, "Q_barn": -0.052, "natural_abundance_percent": 99.75, "tests_on_radicals": {"with pure d spin": {"all_electron_a_in_HSE06_MHz": -278, "VASP's_error_percent": {"HSE06": 1, "PBEsol": 5}}}}, "¹⁹F": {"I": "1/2", "γ/2π_MHz/T": 40.078, "natural_abundance_percent": 100.0, "tests_on_radicals": {"with s-like spin": {"all_electron_a_in_HSE06_MHz": 999, "VASP's_error_percent": {"HSE06": -1, "r²SCAN": 7, "PBEsol": 0}}, "with pure p spin": {"all_electron_a_in_HSE06_MHz": 153, "VASP's_error_percent": {"HSE06": 32, "r²SCAN": 205, "PBEsol": 59}}, "VASP's_error_in_b_in_HSE06_percent": 1}}, "²⁹Si": {"I": "1/2", "γ/2π_MHz/T": -8.465, "natural_abundance_percent": 4.6832, "tests_on_radicals": {"with s-like spin": {"all_electron_a_in_HSE06_MHz": -416, "VASP's_error_percent": {"HSE06": 1, "r²SCAN": -5, "PBEsol": 2}}, "with pure p spin": {"all_electron_a_in_HSE06_MHz": -145, "VASP's_error_percent": {"HSE06": 3, "r²SCAN": -15, "PBEsol": 8}}, "VASP's_error_in_b_in_HSE06_percent": -1}}, "¹³C": {"I": "1/2", "γ/2π_MHz/T": 10.708, "natural_abundance_percent": 1.07, "tests_on_radicals": {"with s-like spin": {"all_electron_a_in_HSE06_MHz": 288, "VASP's_error_percent": {"HSE06": 1, "r²SCAN": 9, "PBEsol": 5}}, "with pure p spin": {"all_electron_a_in_HSE06_MHz": 83.2, "VASP's_error_percent": {"HSE06": 5, "r²SCAN": 40, "PBEsol": 19}}, "VASP's_error_in_b_in_HSE06_percent": 3}}}, "about_the_shells": "No symmetry was imposed on the runs. The approximate point group has those of the crystal's operations that keep the nearby atoms within 0.07 Å (0.2 Å in a flexible network, if its bonds match), and the main spins and their couplings within 15%, in HSE06 or on a mesh if one was run. Spins and tensors are averaged over it, since the supercell and its k-point often have less symmetry than the defect. Where they split like nuclei by more than that, the group found is too low. A shell is the nuclei of one element that lie about as far from the defect's middle and whose principal values match within about 5% of the largest, by symmetry or by chance. Its values are their mean, and its place, neighbours and axis are those of one of them. Only the defect's own atoms, those with the most spin and the most strongly coupled are given, and none that lies nearly as close to the defect's image in the next cell. The values are for one frozen structure, whose spin can be gathered on fewer atoms than ESR finds. A real centre that hops or tunnels between like distortions shows their average, and one on another of the host's sites may differ.", "approximate_point_group": "C1", "shells": [{"nucleus": "⁵¹V", "count": 1, "role": "the defect's own and the one with the most spin in HSE06", "place_Å": "0.06 -0.04 -1.41", "neighbours": "4 C at 1.89 to 2.18 Å and 3 Si at 2.56 to 2.62 Å", "spin_on_each_atom": {"HSE06": 0.977, "DD-PBE0": 0.932, "r²SCAN": 0.931, "PBEsol": 0.823, "PBEsol on the mesh": 0.826}, "spin_in_its_sphere_in_HSE06": {"s": 0.007, "d": 0.951}, "isotropic_a_MHz": {"HSE06": -108, "DD-PBE0": -98.7, "PBEsol": -79.1, "PBEsol on the mesh": -82.2}, "core's_part_of_a_in_HSE06_MHz": -238, "axial_b_MHz": {"HSE06": -89.7, "DD-PBE0": -85.9, "r²SCAN": -78.2, "PBEsol": -75.0, "PBEsol on the mesh": -74.9}, "principal_values_in_HSE06_MHz": [-288, -54.2, 17.3], "axis_of_b_in_HSE06": "0.68 0.72 0.13", "quadrupole_coupling_eQVzz/h_MHz": {"HSE06": -12.1, "DD-PBE0": -12.3, "r²SCAN": -12.3, "PBEsol": -12.6, "PBEsol on the mesh": -12.5}, "η_in_HSE06": 0.74}, {"nucleus": "¹⁹F", "count": 1, "role": "the defect's own", "caution": "Some of these results are doubtful; see the notes after them.", "place_Å": "-0.06 0.04 1.41", "from_the_nearest_atom_with_the_most_spin_Å": 2.82, "neighbours": "1 Si at 1.82 Å", "spin_on_each_atom": {"HSE06": 0.002, "DD-PBE0": 0.003, "r²SCAN": 0.004, "PBEsol": 0.009, "PBEsol on the mesh": 0.008}, "isotropic_a_MHz": {"HSE06": 2.0, "DD-PBE0": 4.12, "r²SCAN": 10.0, "PBEsol": 90.7, "PBEsol on the mesh": 56.4}, "core's_part_of_a_in_HSE06_MHz": 0.04, "axial_b_MHz": {"HSE06": 2.31, "DD-PBE0": 2.05, "r²SCAN": 2.06, "PBEsol": 0.65, "PBEsol on the mesh": 0.53}, "principal_values_in_HSE06_MHz": [6.61, -1.98, 1.36], "axis_of_b_in_HSE06": "-0.17 0.12 0.98", "notes_on_the_results": {"caution": ["Between the one k-point and the mesh, PBEsol differs by over a third in this shell's largest hyperfine coupling, so every method is rough there."]}}, {"nucleus": "²⁹Si", "count": 1, "place_Å": "1.77 -1.00 -3.15", "from_the_nearest_atom_with_the_most_spin_Å": 2.62, "neighbours": "4 C at 1.85 to 1.94 Å and 1 V at 2.62 Å", "spin_on_each_atom": {"HSE06": 0.015, "DD-PBE0": 0.018, "r²SCAN": 0.018, "PBEsol": 0.024, "PBEsol on the mesh": 0.024}, "spin_in_its_sphere_in_HSE06": {"s": 0.003, "p": -0.001, "d": 0.007}, "isotropic_a_MHz": {"HSE06": -33.1, "DD-PBE0": -34.2, "r²SCAN": -31.2, "PBEsol": -34.3, "PBEsol on the mesh": -36.6}, "axial_b_MHz": {"HSE06": -1.15, "DD-PBE0": -1.13, "r²SCAN": -1.32, "PBEsol": -1.24, "PBEsol on the mesh": -1.24}, "principal_values_in_HSE06_MHz": [-35.4, -32.4, -31.5], "axis_of_b_in_HSE06": "0.11 0.02 0.99"}, {"nucleus": "¹³C", "count": 1, "place_Å": "-1.55 -1.02 -1.25", "from_the_nearest_atom_with_the_most_spin_Å": 1.89, "neighbours": "3 Si at 1.86 to 1.92 Å and 1 V at 1.89 Å", "spin_on_each_atom": {"HSE06": -0.04, "DD-PBE0": -0.032, "r²SCAN": -0.037, "PBEsol": -0.02, "PBEsol on the mesh": -0.021}, "spin_in_its_sphere_in_HSE06": {"s": -0.003, "p": -0.029}, "isotropic_a_MHz": {"HSE06": -17.5, "DD-PBE0": -14.6, "r²SCAN": -17.4, "PBEsol": -11.4, "PBEsol on the mesh": -11.7}, "core's_part_of_a_in_HSE06_MHz": 5.7, "axial_b_MHz": {"HSE06": -1.65, "DD-PBE0": -1.3, "r²SCAN": -1.32, "PBEsol": -1.09, "PBEsol on the mesh": -1.14}, "principal_values_in_HSE06_MHz": [-20.8, -16.2, -15.5], "axis_of_b_in_HSE06": "0.74 0.18 0.64"}, {"nucleus": "¹³C", "count": 1, "place_Å": "1.77 -1.00 -1.27", "from_the_nearest_atom_with_the_most_spin_Å": 1.96, "neighbours": "3 Si at 1.86 to 1.87 Å and 1 V at 1.96 Å", "spin_on_each_atom": {"HSE06": 0.017, "DD-PBE0": 0.024, "r²SCAN": 0.026, "PBEsol": 0.036, "PBEsol on the mesh": 0.037}, "spin_in_its_sphere_in_HSE06": {"s": -0.002}, "isotropic_a_MHz": {"HSE06": -13.9, "DD-PBE0": -12.5, "r²SCAN": -8.86, "PBEsol": -11.0, "PBEsol on the mesh": -11.0}, "core's_part_of_a_in_HSE06_MHz": -0.53, "axial_b_MHz": {"HSE06": 3.62, "DD-PBE0": 3.66, "r²SCAN": 3.61, "PBEsol": 3.9, "PBEsol on the mesh": 4.07}, "principal_values_in_HSE06_MHz": [-18.6, -16.6, -6.69], "axis_of_b_in_HSE06": "-0.13 0.03 0.99"}, {"nucleus": "¹³C", "count": 1, "place_Å": "0.13 1.87 -1.26", "from_the_nearest_atom_with_the_most_spin_Å": 1.91, "neighbours": "3 Si at 1.86 to 1.89 Å and 1 V at 1.91 Å", "spin_on_each_atom": {"HSE06": -0.015, "DD-PBE0": -0.008, "r²SCAN": -0.01, "PBEsol": -0.004, "PBEsol on the mesh": -0.001}, "spin_in_its_sphere_in_HSE06": {"s": -0.003, "p": -0.015}, "isotropic_a_MHz": {"HSE06": -15.6, "DD-PBE0": -13.4, "r²SCAN": -13.8, "PBEsol": -10.7, "PBEsol on the mesh": -10.9}, "core's_part_of_a_in_HSE06_MHz": 2.84, "axial_b_MHz": {"HSE06": 1.81, "DD-PBE0": 1.63, "r²SCAN": 1.72, "PBEsol": 1.13, "PBEsol on the mesh": 1.31}, "principal_values_in_HSE06_MHz": [-18.5, -16.3, -12.0], "axis_of_b_in_HSE06": "-0.20 0.06 0.98"}, {"nucleus": "²⁹Si", "count": 1, "place_Å": "0.13 1.85 -3.16", "from_the_nearest_atom_with_the_most_spin_Å": 2.58, "neighbours": "4 C at 1.85 to 1.95 Å and 1 V at 2.58 Å", "spin_on_each_atom": {"HSE06": 0.007, "DD-PBE0": 0.009, "r²SCAN": 0.009, "PBEsol": 0.01, "PBEsol on the mesh": 0.011}, "spin_in_its_sphere_in_HSE06": {"s": 0.001, "p": -0.001, "d": 0.003}, "isotropic_a_MHz": {"HSE06": -14.1, "DD-PBE0": -14.3, "r²SCAN": -13.6, "PBEsol": -14.8, "PBEsol on the mesh": -14.5}, "axial_b_MHz": {"HSE06": 0.49, "DD-PBE0": 0.47, "r²SCAN": 0.54, "PBEsol": 0.35, "PBEsol on the mesh": 0.37}, "principal_values_in_HSE06_MHz": [-15.0, -14.2, -13.1]}, {"nucleus": "²⁹Si", "count": 1, "place_Å": "1.67 -2.73 -0.62", "from_the_nearest_atom_with_the_most_spin_Å": 3.23, "neighbours": "4 C at 1.86 to 1.90 Å", "spin_on_each_atom": {"HSE06": 0.004, "DD-PBE0": 0.005, "r²SCAN": 0.006, "PBEsol": 0.008, "PBEsol on the mesh": 0.007}, "spin_in_its_sphere_in_HSE06": {"s": 0.001, "p": 0.001}, "isotropic_a_MHz": {"HSE06": -10.2, "DD-PBE0": -10.4, "r²SCAN": -12.2, "PBEsol": -11.9, "PBEsol on the mesh": -10.2}, "axial_b_MHz": {"HSE06": -0.71, "DD-PBE0": -0.73, "r²SCAN": -0.8, "PBEsol": -0.84, "PBEsol on the mesh": -0.8}, "principal_values_in_HSE06_MHz": [-11.6, -9.71, -9.22], "axis_of_b_in_HSE06": "-0.07 1.00 0.05"}], "agreement_between_methods": {"about": "Each is against HSE06. The overlap is 1 − Σ|s − s′|/Σ(|s| + |s′|) over all atoms, and is 1 where their spins are the same. The counts and the mean are over the shells above that have a principal value of 5 MHz or more in HSE06, and the mean is of the changes' sizes, in the principal value whose axis lies nearest to that of HSE06's largest.", "DD-PBE0": {"overlap_of_the_atoms'_spins": 0.96, "shells_with_the_same_sign_of_a": "8 of 8", "same_strongest_shell": true, "mean_change_in_the_largest_principal_value_percent": 9}, "r²SCAN": {"overlap_of_the_atoms'_spins": 0.96, "shells_with_the_same_sign_of_a": "8 of 8", "same_strongest_shell": true, "mean_change_in_the_largest_principal_value_percent": 26}, "PBEsol": {"overlap_of_the_atoms'_spins": 0.86, "shells_with_the_same_sign_of_a": "8 of 8", "same_strongest_shell": true, "mean_change_in_the_largest_principal_value_percent": 176}}, "host_crystal": {"space_group": "P6_3mc", "primitive_cell_Å": ["3.0779 0.0000 0.0000", "-1.5390 2.6655 0.0000", "0.0000 0.0000 10.0772"], "supercell_matrix": [[0, 4, 0], [2, -1, -1], [-5, -2, 0]], "nearest_image_Å": 12.3}, "run_times": ["a rough start in PBEsol or PBEsol+U, an HSE06 relaxation, and the couplings in HSE06 and then in the three other methods, and in PBEsol on a mesh, in VASP (160 atoms): 9,058 s on 16 vCPUs (AMD EPYC)."]}